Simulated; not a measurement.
{"subject": "Segregation of Zn in place of Al to the Σ5 (310)[001] symmetric tilt boundary of RhAl (CsCl type)", "series": ["Guests in place of Al at the Σ5 (310)[001] symmetric tilt boundary of RhAl (CsCl type), in which the guest changes", "Zn in place of Al at the grain boundaries of RhAl (CsCl type), in which the boundary changes"], "method": "Plane-wave PAW r²SCAN, at a cutoff of 450 eV, with no spin–orbit coupling, zero-point energy or entropy. The periodic cell has 156 sites and one guest for every 0.84 nm² of the boundary, 8.9 Å from its images. Its size is fixed, and its second boundary, whose atoms are held, is 12.7 Å away. The learned potential PET-MAD proposed forms at the boundary from 33 starts. r²SCAN relaxed 4 of those forms, mostly the likeliest to be lowest. The perfect crystal, in a cell of 128 sites, was searched likewise. Throughout, the perfect crystal included, the guest replaces one Al atom. It may prefer another sort of site, which isn't compared here. A guest beside a vacancy wasn't tried, and a large one may lie lower there. Relaxations ran to 0.015 eV/Å, looser than the program's default, on 5 k-points with a Gaussian smearing of 0.25 eV. Each energy is a single point on 27 k-points, at a smearing of 0.15 eV, with a search for lower electronic states, extrapolated to no smearing. In those the program solves a few k-points and interpolates to the rest, which isn't its default, and the search's trials take a coarser mesh. The other cells' meshes are about as dense. The other methods are such single points on r²SCAN's lowest structures, scaled to their own volume of RhAl: PBEsol (360 eV, lengths × 0.9977) and RPBE (360 eV, lengths × 1.0142). Neighbours are an element's atoms up to 1.25 times as far as its nearest. A Bader charge is left out where the program warned that the basins are ill-defined. A segregation energy is a form's energy less that of the guest's lowest form in the perfect crystal, so a negative one means that the boundary binds it. Whether the guest would dissolve or precipitate isn't tested.", "known_errors": "In our tests on 6 cases in conducting compounds, twice the area moved the lowest segregation energy by 0.03 eV on average (3% of the mean size, and at most 0.05 eV), and the change in the work of separation by 0.02 eV on average (2% of the mean size, and at most 0.03 eV). Harder searches on other potentials found a form over 0.05 eV lower, in the bulk or at the boundary, in 1 of 20 random cases, and on the faces in 1 of 20. The wider cells were of NiAl, RuAl and TiN, the searches were in those, ZrN and TaN, and neither had a silicide or an antisite.", "lab_check": "Too few measurements could be compared to pass or fail our segregation energies in conducting compounds. Against the only one, a loosely measured free energy in NiAl, r²SCAN bound the guest too strongly, by 438% of the measured size.", "clean_boundary": {"method": "r²SCAN", "crystal": "CsCl type", "sigma": 5, "disorientation_deg": 36.87, "energy_J_m2": 1.503, "excess_volume_A": 0.47, "work_of_separation_J_m2": 3.5, "roomiest_hole_radius_A": 2.24, "roomiest_hole_radius_in_the_bulk_A": 1.67, "repeat_in_coincidence_cells": 1, "found_by": "A search of 1,000 trials on interatomic potentials, ranked by the learned PET-MAD, varied the grains' slide, the boundary's number of atoms and its repeat, at the crystal's composition. r²SCAN relaxed the lowest candidates, and this is the lowest of those that ended soundly, or the simplest that ties with it."}, "in_the_perfect_crystal": [{"form": "in place of Al", "r²SCAN": {"site_without_the_guest": {"neighbours": "8 Rh at a mean 2.58 Å and 6 Al at a mean 2.98 Å", "Voronoi_volume_A3": 13.2}, "guest_to_neighbours_A": {"Rh": [2.6, 2.6, 2.6, 2.6, 2.6, 2.6, 2.6, 2.6], "Al": [2.96, 2.96, 2.96, 2.96, 2.96, 2.96]}, "guest_Voronoi_volume_A3": 13.4, "largest_move_of_the_host_A": 0.02, "guest_Bader_charge_e": 0.45}}], "at_the_boundary": [{"form": "in place of Al, 1.3 Å from the plane", "such_places_per_nm2": 7.13, "r²SCAN": {"site_without_the_guest": {"neighbours": "6 Rh at a mean 2.55 Å and 6 Al at a mean 2.90 Å", "Voronoi_volume_A3": 14.2}, "guest_to_neighbours_A": {"Al": [2.5, 2.87, 2.9, 2.96, 2.96, 3.09], "Rh": [2.56, 2.56, 2.57, 2.57, 2.65, 2.65]}, "guest_Voronoi_volume_A3": 14.4, "largest_move_of_the_host_A": 0.06, "segregation_energy_eV": -0.12}}, {"form": "in place of Al, on the plane (the roomiest site)", "such_places_per_nm2": 3.56, "r²SCAN": {"site_without_the_guest": {"neighbours": "8 Rh at a mean 2.71 Å and 6 Al at a mean 3.10 Å", "Voronoi_volume_A3": 15.7}, "guest_to_neighbours_A": {"Rh": [2.73, 2.73, 2.73, 2.73, 2.74, 2.75, 2.75, 2.75], "Al": [2.97, 2.97, 3.04, 3.04, 3.21, 3.21]}, "guest_Voronoi_volume_A3": 15.9, "largest_move_of_the_host_A": 0.03, "segregation_energy_eV": 0.1}}, {"form": "in place of Al, 1.9 Å from the plane", "such_places_per_nm2": 7.13, "r²SCAN": {"site_without_the_guest": {"neighbours": "8 Rh at a mean 2.64 Å and 5 Al at a mean 3.01 Å", "Voronoi_volume_A3": 14.4}, "guest_to_neighbours_A": {"Rh": [2.55, 2.55, 2.65, 2.65, 2.7, 2.7, 2.75, 2.75], "Al": [2.84, 2.96, 2.96, 3.04, 3.18]}, "guest_Voronoi_volume_A3": 14.7, "largest_move_of_the_host_A": 0.05, "segregation_energy_eV": 0.22}}, {"form": "in place of Al, 3.1 Å from the plane (the tightest site)", "such_places_per_nm2": 7.13, "r²SCAN": {"site_without_the_guest": {"neighbours": "8 Rh at a mean 2.57 Å and 6 Al at a mean 3.02 Å", "Voronoi_volume_A3": 13.2}, "guest_to_neighbours_A": {"Rh": [2.51, 2.51, 2.58, 2.58, 2.62, 2.62, 2.62, 2.63], "Al": [2.91, 2.94, 2.97, 2.97, 3.02, 3.22]}, "guest_Voronoi_volume_A3": 13.3, "largest_move_of_the_host_A": 0.03, "guest_Bader_charge_e": 0.45, "segregation_energy_eV": 0.39}}], "lowest_form": {"segregation_energy_eV": {"r²SCAN": -0.12, "PBEsol": -0.13, "RPBE": -0.11}, "agreement": "The methods agree on the sign. In r²SCAN, PBEsol and RPBE the boundary binds the guest. They span 0.02 eV, or 15% of the largest."}, "cohesion": {"method": "The cell is parted at a weak cut, though not the weakest, by 13 Å of vacuum, with a dipole correction, and relaxed. The change in the work of separation is the guest's energy on the faces less that in its lowest form at the boundary (Rice and Wang's measure), so a positive one strengthens it and a negative one embrittles it. This is ideal brittle parting, with no plasticity, and it matters only as far as the guest gathers there. r²SCAN relaxed 3 of the potential's forms on the faces.", "lab_check": "Too few measurements could be compared to pass or fail our changes to cohesion in conducting compounds. r²SCAN had the right sign for 0 of 2 guests that mechanical tests find to strengthen NiAl's boundaries, or for 2 of 2 with the guest left where the cut finds it. No other compound was checked.", "with_the_guest_in_its_lowest_form_on_or_just_under_either_face": {"form": "in place of Al, in the outermost plane of a face that ends in Al", "r²SCAN": {"site_without_the_guest": {"neighbours": "4 Rh at a mean 2.49 Å and 3 Al at a mean 2.90 Å"}, "guest_to_neighbours_A": {"Rh": [2.57, 2.57, 2.57, 2.57], "Al": [2.83, 2.95, 2.95]}, "largest_move_of_the_host_A": 0.03, "guest_Bader_charge_e": 0.24, "change_in_work_function_eV": 0.02, "segregation_energy_eV": -0.14}, "change_in_work_of_separation_eV_per_guest": {"r²SCAN": -0.03, "PBEsol": -0.01, "RPBE": -0.21}, "at_this_coverage": {"r²SCAN": {"J_m2": -0.01, "percent_of_the_clean_work": -0.2}}, "agreement": "In RPBE it lowers the work of this parting, which may not be the easiest. In r²SCAN and PBEsol the value is within 0.05 eV of zero. They span 0.20 eV, or 95% of the largest."}, "with_the_guest_left_where_that_cut_finds_it": "the same form"}, "structure": {"about": "The lowest form at the boundary, relaxed in r²SCAN, in Å, from the guest outwards. The boundary is normal to z.", "cell": [[8.936, 0.0, 0.0], [0.0, 9.419, 0.0], [0.0, 0.0, 25.427]], "atoms": "Zn 0.00 0.00 0.00; Al 0.00 0.02 2.50; Rh -1.49 0.98 -1.83; Rh 1.50 0.98 -1.83; Rh 1.51 -1.91 -0.84; Rh -1.51 -1.90 -0.84; Rh -1.51 1.78 1.27; Rh 1.51 1.78 1.27; Al 0.00 -0.97 -2.70; Al 0.00 2.82 -0.69; Al -2.96 0.02 -0.07; Al 2.96 0.02 -0.07; Al 0.00 -2.83 1.23; Al -2.97 0.02 2.54; Al 2.98 0.02 2.54; Rh -1.48 -1.87 3.31; Rh 1.49 -1.87 3.31; Al -2.97 -0.98 -2.72; Al 2.98 -0.98 -2.72; Al 0.00 1.88 -3.71; Al -2.98 2.84 -0.71; Al 2.98 2.84 -0.71; Al 0.00 -3.78 -1.81; Al 0.00 2.85 3.18; Al -2.97 -2.83 1.23; Al 2.98 -2.83 1.23; Rh -1.48 0.98 4.29; Rh 1.49 0.98 4.29; Rh -1.49 -0.03 -4.62; Rh 1.49 -0.03 -4.62; Rh -1.49 3.74 -2.78; Rh 1.49 3.74 -2.78; Rh 1.49 -4.68 -0.05; Rh -1.49 -4.68 -0.05; Rh -1.49 -2.85 -3.72; Rh 1.49 -2.85 -3.72; Rh 4.47 -1.88 -0.83; Rh -4.47 0.98 -1.81; Rh -4.47 1.74 1.24; Al -2.97 1.88 -3.70; Al 2.98 1.88 -3.70; Al -2.98 -3.78 -1.81; Al 2.98 -3.78 -1.81; Al -2.98 2.85 3.18; Al 2.98 2.85 3.18; Al 0.00 -0.97 5.20; Rh -1.48 -4.66 2.53; Rh 1.49 -4.66 2.53; Al 0.00 -3.78 4.29; Rh -4.46 -1.87 3.31; Al 0.00 -1.91 -5.60; Al -2.97 -0.97 5.20; Al 2.98 -0.97 5.20; Rh -4.46 0.98 4.29; Rh -4.47 -0.03 -4.61; Rh -1.49 2.78 -5.61; Rh 1.49 2.78 -5.61; Al -2.97 -3.78 4.29; Al 2.98 -3.78 4.29; Rh -4.47 3.73 -2.78; Rh 4.47 -4.66 -0.05; Al 0.00 1.88 6.18; Rh -4.47 -2.85 -3.71; Al 0.00 4.67 -4.63; Al 0.00 0.87 -6.52; Rh -1.49 3.74 5.26; Rh 1.49 3.74 5.26; Al -2.98 -1.91 -5.60; Al 2.98 -1.91 -5.60; Rh -4.46 -4.65 2.53; Rh -1.49 -2.85 6.19; Rh 1.49 -2.85 6.19; Al -2.97 1.88 6.18; Al 2.98 1.88 6.18; Al -2.98 4.67 -4.63; Al 2.98 4.67 -4.63; Al -2.98 0.87 -6.52; Al 2.98 0.87 -6.52; Rh -1.49 -0.03 7.09; Rh 1.49 -0.03 7.09; Rh -1.49 -0.98 -7.45; Rh 1.49 -0.98 -7.45; Rh -4.47 2.78 -5.61; Rh -1.49 -3.81 -6.52; Rh 1.49 -3.81 -6.52; Rh -4.46 3.74 5.26; Rh -4.46 -2.85 6.19; Al 0.00 -1.91 8.07; Al 0.00 3.73 -7.50; Rh -4.46 -0.02 7.09; Al 0.00 4.67 7.11; Rh -1.49 2.78 8.09; Rh 1.49 2.78 8.09; Rh -1.49 1.77 -8.42; Rh 1.49 1.77 -8.42; Rh -4.47 -0.98 -7.45; Rh -4.47 -3.81 -6.52; Al -2.98 -1.91 8.07; Al 2.98 -1.91 8.07; Al -2.98 3.73 -7.50; Al 2.98 3.73 -7.50; Al 0.00 -2.88 -8.42; Al -2.98 4.67 7.11; Al 2.98 4.67 7.11; Al 0.00 0.88 9.00; Al -2.98 -2.88 -8.42; Al 2.98 -2.88 -8.42; Al -2.98 0.88 9.00; Al 2.98 0.88 9.00; Al 0.00 -0.09 -9.54; Rh -4.47 2.78 8.09; Rh -4.47 1.77 -8.41; Rh -1.49 -3.81 8.99; Rh 1.49 -3.81 8.99; Al -2.98 -0.09 -9.54; Al 2.98 -0.09 -9.54; Rh -1.49 -0.98 9.93; Rh 1.49 -0.98 9.93; Rh -1.49 -2.01 -10.18; Rh 1.49 -2.01 -10.18; Al 0.00 2.74 -10.17; Rh -1.49 4.63 -9.40; Rh 1.49 4.63 -9.40; Al 0.00 3.73 9.98; Rh -4.47 -3.81 8.99; Rh -4.47 -0.98 9.93; Al -2.98 2.74 -10.17; Al 2.98 2.74 -10.17; Al -2.98 3.73 9.98; Al 2.98 3.73 9.98; Rh -1.49 1.78 10.89; Rh 1.49 1.78 10.89; Al 0.00 -2.88 10.89; Rh -4.47 -2.01 -10.18; Rh -4.47 4.63 -9.40; Rh -1.49 1.03 -11.48; Rh 1.49 1.03 -11.48; Al -2.98 -2.88 10.89; Al 2.98 -2.88 10.89; Rh -4.47 1.78 10.89; Al 0.00 -0.09 12.01; Al 0.00 -3.83 -11.48; Rh -4.47 1.03 -11.48; Al -2.98 -0.09 12.01; Al 2.98 -0.09 12.01; Al -2.98 -3.83 -11.48; Al 2.98 -3.83 -11.48; Rh -1.49 4.63 11.87; Rh 1.49 4.63 11.87; Rh -1.49 -2.01 12.66; Rh 1.49 -2.01 12.66; Al 0.00 2.74 12.65; Al -2.98 2.74 12.65; Al 2.98 2.74 12.65; Rh -4.47 4.63 11.87; Rh -4.47 -2.01 12.66"}, "run_times": ["relaxations with the learned potential PET-MAD, which propose the guest's sites, 3 runs (128 to 156 atoms): 47 to 120 s each on 16 vCPUs (AMD EPYC, Intel Xeon).", "r²SCAN relaxation, 8 runs (128 to 156 atoms): 104 to 607 s each on 8 vCPUs (AMD EPYC, Intel Xeon).", "r²SCAN single point, with a search for lower electronic states, in the DFT code, 2 runs (128 to 156 atoms): 32 to 70 s each on one H100.", "r²SCAN single point, with a search for lower electronic states, in the DFT code, 6 runs (128 to 156 atoms): 417 to 1,840 s each on 16 vCPUs (AMD EPYC, Intel Xeon).", "PBEsol stresses of the perfect crystal, for its lattice, in the DFT code (2 atoms): 10 s on 16 vCPUs (AMD EPYC).", "PBEsol single point, with a search for lower electronic states, in the DFT code, 2 runs (128 to 156 atoms): 81 to 466 s each on 16 vCPUs (Intel Xeon).", "PBEsol single point, with a search for lower electronic states, in the DFT code, 2 runs (128 to 156 atoms): 21 to 33 s each on one H100.", "RPBE stresses of the perfect crystal, for its lattice, in the DFT code (2 atoms): 8 s on 16 vCPUs (AMD EPYC).", "RPBE single point, with a search for lower electronic states, in the DFT code, 2 runs (128 to 156 atoms): 94 to 270 s each on 16 vCPUs (AMD EPYC).", "RPBE single point, with a search for lower electronic states, in the DFT code, 3 runs (128 to 156 atoms): 17 to 36 s each on one H200.", "PBEsol single point, with a search for lower electronic states, in the DFT code, 2 runs (156 atoms): 23 to 37 s each on one H200.", "r²SCAN relaxation (156 atoms): 18 s on one H200.", "r²SCAN relaxation, 4 runs (156 atoms): 203 to 356 s each on 16 vCPUs (AMD EPYC, Intel Xeon).", "r²SCAN single point, with a search for lower electronic states, in the DFT code (156 atoms): 58 s on one H200.", "r²SCAN single point, with a search for lower electronic states, in the DFT code, in which at least one calculation stopped for want of memory: 216 s on 16 vCPUs (Intel Xeon).", "RPBE single point, with a search for lower electronic states, in the DFT code (156 atoms): 48 s on one H100."]}